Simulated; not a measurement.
{"formula": "Cs2HfF6", "space_group": "P-3m1", "property": "the electronic and static permittivities, Born charges and optical vibrations at Γ", "method": {"name": "the dielectric response, starting from the crystal as relaxed in r²SCAN0", "program": "our DFT code", "run_in": "r²SCAN0", "as_run": ["Our DFT code calculated the response to a field and the vibrations at Γ by perturbation theory in r²SCAN0, for the relaxed crystal."], "by_quantity": ["birefringence: r²SCAN0, of the electrons alone, at long wavelengths; in size", "refractive index: r²SCAN0, of the electrons alone, at long wavelengths"], "in_general": "Perturbation theory gives the electronic permittivity and, except in most magnets, the Born charges. Where it can't take the ground state's functional, another stands in. Harmonic vibrations give the ions' part. Against measurements, r²SCAN's electronic permittivity was typically 5% off (HSE06's 2%), at worst 31% high or 66% low, and the top frequency 3%. Across 120 crystals, r²SCAN's static permittivity was typically 4% off below 20, and 21% above. Our DFT code gives the electrons' response and force constants. A repeat uses VASP. Our own scripts take slopes where runs give only forces or Berry phases, impose symmetry and sum rules, find the modes, and apply Gonze and Lee's formulas."}, "notes": ["Our DFT code calculated the response to a field and the vibrations at Γ by perturbation theory in r²SCAN0, for the relaxed crystal."], "structure": {"cell": {"a": 6.369, "c": 4.968}, "sites": [["Cs", "2d", "1/3", "2/3", 0.3049], ["Hf", "1a", 0, 0, 0], ["F", "6i", 0.151, 0.849, 0.7782]], "relaxed_in": "r²SCAN0", "starting_structure": "a measured one from the Crystallography Open Database"}, "values": {"electronic_permittivity": 2.15, "static_permittivity": 7.3, "refractive_index": 1.465, "birefringence": 0.021, "lowest_optical_vibration_at_Γ_in_cm⁻¹": 56, "highest_vibration_at_Γ_without_the_longitudinal_shift_in_cm⁻¹": 595, "highest_vibration_at_Γ_with_the_longitudinal_shift_in_cm⁻¹": 595}, "notes_on_the_results": {"notes": ["Electronic permittivity ε∞, with the ions held: 2.17 in the plane of a and b and 2.10 along c, with a mean of 2.15. Well below the gap and above the vibrations, the mean gives a refractive index of 1.465, and the birefringence is 0.021, with the lower index for a field along c.", "Born charges in e, as means over directions: Cs +1.35, Hf +4.42, F −1.19 (principal values −1.84, −0.92 and −0.80).", "Static permittivity, with the ions free and the cell held: 7.14 in the plane of a and b and 7.50 along c, with a mean of 7.26. Of the 5.11 that the ions add to the mean, 2.23 comes from the vibration at 78 cm⁻¹ (kinetic energy 52% Cs, 25% Hf and 23% F), 1.11 from that at 65 cm⁻¹ (52% Cs, 29% Hf and 19% F) and 0.71 from that at 202 cm⁻¹ (72% F and 27% Hf). The polar vibrations' mean frequency, weighted by what each adds and taken over inverse squares, is 88 cm⁻¹.", "Optical vibrations at Γ, without the longitudinal shift, in cm⁻¹: 56, 65*, 68 (×2), 70, 77 (×2), 78* (×2), 139* (×2), 156, 165*, 202* (×2), 236 (×2), 249, 475*, 481* (×2), 488 (×2), 595. Those marked * are infrared-active. The lowest one's kinetic energy is 100% Cs, and the highest one's 100% F. With the field that a long polar wave brings, the polar vibrations reach 544 cm⁻¹ at most, so the highest frequency is still the 595 of one that isn't polar."]}, "run_times": {"this_calculation": ["Our DFT code, r²SCAN0 DFPT Γ-point phonons with their ground state (9 atoms, 60 k-points): 10 min on 16 vCPUs (Intel Xeon).", "Our DFT code, r²SCAN0 single point (9 atoms, 18 k-points): 14 s on 16 vCPUs (Intel Xeon).", "Our DFT code, r²SCAN0 DFPT permittivity and Born charges with their ground state (9 atoms, 18 k-points): 1.7 min on 16 vCPUs (Intel Xeon).", "Together these used 3.3 vCPU-hours."]}}